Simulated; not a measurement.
{"formula": "Ca5Pd4Ag", "space_group": "P4/mmm", "property": "optical response and colour of a metal", "method": {"name": "r²SCAN", "program": "dft", "known_error": "In our tests on 21 metals, its reflectance near 633 nm missed the measured one by 4 percentage points in the median, but by 19 to 28 in copper, TiN and AuAl₂, and in an earlier test by 38 in VN."}, "notes": ["The spectrum is that of independent particles, without local fields or spin–orbit coupling. The free electrons' damping isn't calculated, but taken as 0.1 eV. The transitions between bands are smeared by 0.1 eV, and their lifetimes, which would smooth peaks and dips, are left out.", "A reflectance is a flat surface's at normal incidence, and the colour is that of its mirror reflection in daylight. They and ε are means over polarisations. The film is free-standing and has that mean ε, and the sunlight is AM1.5G. The sphere is far smaller than the wavelength, and a value for a range is a mean over photon energy.", "The lowest plasmon is taken as the first energy at which ε₁ rises through zero with an ε₂ under 2, or under 5 if that zero is sharp. The strongest peak of energy loss can lie far higher. Over 8 eV ε₁ often grazes zero, so the plasmon can be many eV wide, and another zero could have counted. Its energy hasn't been tested against measurement."], "structure": {"cell": {"a": 3.526, "c": 17.86}, "sites": [["Ca", "1a", 0, 0, 0], ["Ca", "2g", 0, 0, 0.1938], ["Ca", "2g", 0, 0, 0.3875], ["Pd", "2h", 0.5, 0.5, 0.0973], ["Pd", "2h", 0.5, 0.5, 0.292], ["Ag", "1d", 0.5, 0.5, 0.5]], "relaxed_in": "r²SCAN", "starting_structure": "a calculated one from the Alexandria database"}, "values": {"unscreened_plasma_energy_of_free_electrons_eV": 4.61, "least_unscreened_plasma_energy_over_polarisations_eV": 4.01, "polarisation_of_plasmon_and_onset": "across c", "lowest_plasmon_eV": 9.76, "interband_onset_eV": null, "reflectance_percent": {"450 nm": 55, "550 nm": 65, "633 nm": 76, "650 nm": 77}, "permittivity_at_633_nm": {"ε1": -11, "ε2": 6.6}, "interband_ε2": {"0.5 eV": 26, "0.75 eV": 44, "1 eV": 70, "1.25 eV": 35, "1.5 eV": 15, "2 eV": 6.1, "3 eV": 4.2, "5 eV": 3.4}, "plasmonic_quality_−ε1/ε2_at_633_nm": 1.7, "colour_CIELAB": {"L*": 85, "a*": 3, "b*": 10, "C*": 10}, "sunlight_absorbed_by_an_opaque_piece_percent": 29, "daylight_through_a_10_nm_film_percent": 48, "width_of_hyperbolic_range_eV": 0.0, "absorption_of_a_small_sphere_in_water_um2_per_um3": {"400 to 700 nm": 41, "700 to 1350 nm": 3.1}, "mean_interband_ε2_from_800_to_2500_nm": 41}, "ground_state": {"method": "r²SCAN", "program": "dft", "energy_above_hull_meV_per_atom": 20, "magnetic_order": "none"}, "notes_on_the_results": {"notes": ["The free electrons' plasma energy is 4.61 eV (4.9 across c and 4.0 along c). The plasmon is given for light polarised across c, where the crystal conducts best. That polarisation's ε₁ first rises through zero at 0.74 eV, but with an ε₂ of 46 that is too damped to count as a plasmon. The lowest zero that is sharp, or has little loss, is the plasmon at 9.76 eV.", "Up to 8 eV, the mean ε₂ of the transitions between bands has local peaks of 70 at 1.0 eV and 5.4 at 6.0 eV. For light polarised across c, the ε₂ of the transitions between bands is already over 1 at 0.3 eV, the lowest energy that is looked at, so no onset is given. A clear window, in which it stays under 1 just above the plasmon, is looked for only where the plasmon lies under 5 eV.", "At 633 nm, depending on the polarisation, it reflects 77% across c and 73% along c, a contrast of 4 points.", "Between 0.5 and 5 eV, a small sphere of it in water absorbs with its most prominent peak at 3.15 eV, where its cross-section for each volume is 81 μm² per μm³ and ε is −2.4 + 3.5i. The sphere's plasmon needs ε₁ near −3.5 and a small ε₂.", "From 0.49 eV to 0.74 eV, ε₁ is negative for one polarisation and positive for another, and that is the widest of several such stretches. But to count as hyperbolic it has to be larger in size than ε₂ in both, and no such range is 0.05 eV wide. Within that stretch it comes nearest at 0.56 eV, where ε is −24 + 35i across c and 4.9 + 62i along c."]}, "run_times": {"this_property": ["r²SCAN single point with independent-particle optics (10 atoms, 288 k-points, 181 bands, k·p interpolation between the k-points): 2.4 min on 4 vCPUs (AMD EPYC)."]}}